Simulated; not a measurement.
{"formula": "Mg3Mo2Al18", "space_group": "Fd-3m", "property": "Raman spectrum", "method": {"name": "harmonic modes at Γ, from force constants by perturbation theory in r²SCAN", "program": "The DFT code, with our own scripts for the modes and their symmetries", "known_error": "In our tests on 8 metals, half of 23 measured Raman lines were met within 2.1%, but three were 13 to 15% off."}, "notes": ["The lines' areas aren't calculated.", "The k-points can move a metal's low modes far: in our tests a denser mesh raised one by half in one metal, and made a large imaginary one real in another."], "caution": "Some of these results are doubtful; see the notes after them.", "structure": {"origin_choice": 2, "cell": {"a": 14.565}, "sites": [["Mg", "8a", 0.125, 0.125, 0.125], ["Mg", "16c", 0, 0, 0], ["Mo", "16d", 0.5, 0.5, 0.5], ["Al", "48f", 0.4837, 0.125, 0.125], ["Al", "96g", 0.0588, 0.0588, 0.3238]], "relaxed_in": "r²SCAN", "starting_structure": "a calculated one from the Materials Project"}, "values": {"lines_allowed_by_symmetry": 16, "strongest_line_cm-1": null, "strongest_line_percent_of_area": null, "strongest_line_efficiency_1e-9_per_cm_per_sr": null, "total_efficiency_1e-9_per_cm_per_sr": null, "lines": [{"frequency_cm-1": 139, "symmetry": "T2g", "kinetic_energy_and_motion": "Mg 55%, Al 45%"}, {"frequency_cm-1": 147, "symmetry": "Eg", "kinetic_energy_and_motion": "Al 100%"}, {"frequency_cm-1": 159, "symmetry": "T2g", "kinetic_energy_and_motion": "Al 75%, Mg 25%"}, {"frequency_cm-1": 181, "symmetry": "T2g", "kinetic_energy_and_motion": "Al 84%, Mg 16%"}, {"frequency_cm-1": 200, "symmetry": "Eg", "kinetic_energy_and_motion": "Al 100%"}, {"frequency_cm-1": 220, "symmetry": "T2g", "kinetic_energy_and_motion": "Al 99%"}, {"frequency_cm-1": 235, "symmetry": "A1g", "kinetic_energy_and_motion": "Al 100%"}, {"frequency_cm-1": 246, "symmetry": "T2g", "kinetic_energy_and_motion": "Al 97%"}, {"frequency_cm-1": 273, "symmetry": "Eg", "kinetic_energy_and_motion": "Al 100%"}, {"frequency_cm-1": 288, "symmetry": "T2g", "kinetic_energy_and_motion": "Al 100%"}, {"frequency_cm-1": 295, "symmetry": "A1g", "kinetic_energy_and_motion": "Al 100%"}, {"frequency_cm-1": 301, "symmetry": "T2g", "kinetic_energy_and_motion": "Al 99%"}, {"frequency_cm-1": 332, "symmetry": "Eg", "kinetic_energy_and_motion": "Al 100%"}, {"frequency_cm-1": 340, "symmetry": "T2g", "kinetic_energy_and_motion": "Al 100%"}, {"frequency_cm-1": 380, "symmetry": "A1g", "kinetic_energy_and_motion": "Al 100%"}, {"frequency_cm-1": 424, "symmetry": "T2g", "kinetic_energy_and_motion": "Al 100%"}], "optical_modes_by_where_symmetry_allows_them": {"Raman": "3A1g + 4Eg + 9T2g", "infrared": "12T1u", "neither Raman nor infrared": "A1u + A2g + 5A2u + 6Eu + 6T1g + 8T2u"}}, "ground_state": {"method": "r²SCAN", "program": "dft", "energy_above_hull_meV_per_atom": 0, "magnetic_order": "none"}, "notes_on_the_results": {"notes": ["In r²SCAN the crystal has no gap, so any laser would be in resonance.", "A separate calculation of its harmonic spectrum, by frozen waves, found no imaginary mode at its own wavevectors."]}, "run_times": {"this_property": ["r²SCAN DFPT Γ-point phonons with their ground state (46 atoms, 5×5×5 k-mesh): 49 min on 16 vCPUs (AMD EPYC)."]}}